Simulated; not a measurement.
{"material": "amorphous Hf₈₅Zr₁₅ oxide", "family": "amorphous high-κ oxides", "design": {"base": "Hf", "second": "Zr", "second_percent": 15, "third": null, "third_percent": 0, "fourth": null, "fourth_percent": 0, "nitrogen": 0}, "nominal_atomic_percent": {"Hf": 28.33, "O": 66.67, "Zr": 5.0}, "method": "One cell of this glass, which learned potentials quenched from the melt and DFT then relaxed. One cell's values scatter about the glass's. Springs kept the hot anions from pairing. So fast a quench leaves more disorder than a real glass has, and the composition may really crystallise or unmix. VASP then calculated the cells in r²SCAN+rVV10 at one k-point, without spin. A cell counts as relaxed if no force is over 0.15 eV/Å. A learned potential proposes how the ions follow a strain or a field, and directions in which it slides are pinned. That can leave one cell's modulus a fifth too high. The moduli are Voigt's averages, an upper bound. Neighbours are counted within 1.32 times the cation's usual distance to its three nearest anions, and their means are over the cations. The mean bond length averages each kind of bond's median. The formation energy is from the elements' crystals and molecules, whose runs had their own cutoff and k-meshes, with no correction. The electrons' responses are plain r²SCAN's. The spectrum is of independent electrons on a finer mesh, with the empty bands raised by HSE06's shift. Tauc's line is fitted where α is 30,000 to 200,000 per cm, and no gap is given where it ends well below the cells' lowest transitions. The index is at 633 nm, from ε∞ in a finite field, with that spectrum's dispersion.", "check_against_measurements": {"summary": "Against measurements on dense films and bulk glasses of oxides and oxynitrides, this method's mean error, and its root-mean-square error in a change, were: density 1% low and 5% (45 cases); Young's modulus 18% low and 21% (29 cases); index 1% high and 3% (34 cases); dielectric constant κ 3% low and 37% (76 cases); Tauc gap 13% low and 23% (31 cases, and 1 with no value). Over amorphous materials of all sorts, they were 1% high and 2% for 50 bond lengths, and 1% high and 13% for 53 coordination numbers. No formation energy or thermal conductivity was compared.", "properties": {"density": {"bar": "met", "least_change_taken_as_resolved": "12%"}, "Young's modulus": {"bar": "missed, with an error in a change of 21% (23% among films), against a bar of 11% and 64% for predicting no change", "least_change_taken_as_resolved": "26%"}, "refractive index": {"bar": "missed, with an error in a change of 4.1% among films, against a bar of 3.5% and 19% for predicting no change", "least_change_taken_as_resolved": "7%"}, "dielectric constant κ": {"bar": "missed, with an error in a change of 37% (45% among films), against a bar of 15% and 90% for predicting no change", "least_change_taken_as_resolved": "57%"}, "Tauc gap": {"bar": "missed, with an error in a change of 23%, against a bar of 9% and 39% for predicting no change", "least_change_taken_as_resolved": "26%"}, "mean bond length": {"bar": "missed, with an error in a change of 2.7% among films, against a bar of 2% and 22% for predicting no change", "least_change_taken_as_resolved": "4%"}, "mean coordination number": {"bar": "missed, with an error in a change of 13% (15% among films), against a bar of 10% and 69% for predicting no change", "least_change_taken_as_resolved": "17%"}}}, "atoms_in_the_cell": {"Hf": 28, "O": 66, "Zr": 5}, "density_g_per_cm3": 9.017, "youngs_modulus_gpa": 154.931, "mean_coordination": 6.455, "mean_bond_length_angstrom": 2.112, "formation_energy_ev_per_atom": -3.727, "static_dielectric_constant": 21.36, "refractive_index": 2.13, "tauc_gap_ev": 5.453, "bulk_modulus_gpa": 160.776, "shear_modulus_gpa": 57.836, "electronic_dielectric_constant": 4.399, "hse06_gap_between_levels_at_gamma_ev": 5.338, "failures": [], "structure_from_the_learned_potential": {"cubic_cell_side_angstrom": 10.648, "positions_angstrom": {"Hf": [[3.989, 3.325, 0.419], [5.068, 0.955, 2.211], [6.771, 1.977, 7.745], [5.652, 8.714, 3.642], [7.755, 7.561, 6.055], [3.261, 5.655, 8.77], [5.426, 10.551, 9.851], [2.353, 2.877, 3.134], [2.144, 8.74, 8.792], [5.558, 4.453, 5.849], [10.465, 2.35, 8.383], [9.15, 4.63, 5.519], [4.919, 7.071, 0.416], [10.355, 5.666, 8.353], [0.245, 7.699, 0.819], [2.249, 3.977, 6.154], [10.479, 1.556, 4.711], [3.664, 7.712, 5.793], [0.58, 8.726, 5.726], [8.867, 10.134, 7.628], [7.939, 7.827, 10.04], [4.442, 5.165, 3.096], [2.493, 9.48, 2.197], [9.004, 9.125, 3.203], [3.063, 1.591, 8.542], [3.074, 0.305, 5.113], [10.641, 3.749, 1.109], [6.934, 4.707, 9.546]], "O": [[6.228, 2.564, 5.76], [9.614, 3.936, 7.371], [1.012, 10.345, 4.597], [10.405, 7.901, 3.96], [5.104, 0.395, 4.238], [3.311, 7.427, 7.721], [1.614, 2.67, 7.504], [6.065, 8.584, 10.207], [6.043, 3.528, 0.294], [1.263, 1.2, 9.549], [3.171, 7.34, 10.128], [8.841, 7.666, 1.507], [8.503, 6.024, 9.247], [0.31, 2.798, 3.012], [5.225, 5.856, 9.346], [8.535, 4.186, 1.342], [7.041, 9.996, 3.08], [6.387, 4.752, 3.493], [1.993, 3.186, 1.111], [1.795, 7.1, 5.254], [1.852, 2.104, 4.984], [0.224, 5.742, 1.531], [4.57, 6.21, 4.829], [3.645, 1.274, 6.69], [10.188, 1.127, 6.689], [9.472, 0.728, 9.095], [5.775, 8.388, 5.682], [2.369, 4.958, 3.191], [6.91, 6.266, 0.515], [1.554, 5.322, 7.647], [3.527, 10.182, 8.969], [6.532, 0.621, 0.709], [0.584, 4.596, 5.173], [3.538, 8.962, 4.062], [7.038, 0.062, 8.702], [3.239, 3.629, 9.269], [4.331, 2.964, 2.432], [0.328, 9.121, 7.74], [3.938, 4.878, 7.002], [10.562, 9.685, 1.894], [4.442, 9.526, 1.678], [10.641, 3.997, 9.734], [9.524, 9.047, 10.157], [2.858, 0.771, 2.899], [7.89, 8.304, 7.965], [9.332, 5.487, 3.672], [3.844, 3.725, 4.76], [7.563, 7.618, 3.888], [9.091, 9.114, 5.704], [6.348, 4.051, 7.753], [7.905, 2.798, 9.338], [4.072, 5.287, 1.064], [7.634, 0.583, 6.418], [9.703, 1.806, 0.851], [0.635, 7.053, 9.578], [1.614, 9.375, 0.16], [6.797, 2.071, 2.699], [5.125, 1.695, 8.763], [2.554, 9.419, 6.432], [4.066, 1.271, 0.355], [7.311, 5.584, 5.876], [1.766, 7.643, 2.262], [5.32, 7.069, 2.449], [8.784, 2.759, 4.879], [9.114, 0.435, 3.805], [9.629, 6.521, 6.575]], "Zr": [[7.234, 1.222, 4.494], [7.72, 5.85, 2.46], [7.701, 2.327, 0.841], [10.574, 0.122, 0.052], [0.742, 6.111, 3.62]]}}, "structure_relaxed_by_dft": {"cubic_cell_side_angstrom": 10.623, "positions_angstrom": {"Hf": [[3.978, 3.317, 0.418], [5.044, 0.939, 2.205], [6.756, 1.984, 7.718], [5.62, 8.692, 3.637], [7.724, 7.55, 6.041], [3.247, 5.648, 8.777], [5.421, 10.528, 9.807], [2.356, 2.872, 3.138], [2.132, 8.732, 8.776], [5.543, 4.451, 5.837], [10.439, 2.339, 8.36], [9.128, 4.622, 5.501], [4.898, 7.089, 0.422], [10.335, 5.648, 8.327], [0.252, 7.671, 0.811], [2.251, 3.974, 6.151], [10.46, 1.549, 4.688], [3.662, 7.689, 5.797], [0.576, 8.691, 5.708], [8.855, 10.111, 7.605], [7.915, 7.806, 10.017], [4.441, 5.154, 3.072], [2.427, 9.47, 2.243], [8.97, 9.096, 3.198], [3.058, 1.588, 8.532], [3.078, 0.304, 5.113], [10.618, 3.733, 1.103], [6.919, 4.707, 9.527]], "O": [[6.214, 2.563, 5.738], [9.586, 3.92, 7.345], [1.04, 10.297, 4.534], [10.369, 7.874, 3.953], [5.089, 0.376, 4.232], [3.264, 7.406, 7.711], [1.61, 2.66, 7.49], [6.052, 8.578, 10.182], [6.026, 3.519, 0.288], [1.26, 1.174, 9.523], [3.156, 7.347, 10.114], [8.817, 7.639, 1.504], [8.499, 6.01, 9.236], [0.308, 2.791, 3.006], [5.218, 5.872, 9.313], [8.51, 4.185, 1.314], [7.013, 9.97, 3.058], [6.385, 4.739, 3.487], [1.991, 3.185, 1.111], [1.793, 7.074, 5.243], [1.855, 2.091, 4.985], [0.225, 5.723, 1.518], [4.568, 6.199, 4.816], [3.659, 1.283, 6.68], [10.174, 1.11, 6.667], [9.445, 0.723, 9.078], [5.75, 8.374, 5.693], [2.378, 4.957, 3.175], [6.879, 6.258, 0.51], [1.555, 5.296, 7.63], [3.531, 10.157, 8.947], [6.513, 0.609, 0.705], [0.584, 4.565, 5.16], [3.52, 8.937, 4.076], [7.029, 0.066, 8.665], [3.232, 3.621, 9.239], [4.327, 2.966, 2.425], [0.307, 9.106, 7.718], [3.933, 4.893, 6.993], [10.558, 9.649, 1.902], [4.408, 9.49, 1.703], [0.003, 3.989, 9.705], [9.512, 9.009, 10.146], [2.87, 0.79, 2.897], [7.868, 8.279, 7.951], [9.317, 5.469, 3.654], [3.835, 3.716, 4.743], [7.533, 7.604, 3.887], [9.068, 9.091, 5.681], [6.333, 4.052, 7.732], [7.894, 2.8, 9.314], [4.057, 5.284, 1.037], [7.624, 0.59, 6.395], [9.683, 1.804, 0.846], [0.652, 7.035, 9.539], [1.615, 9.347, 0.173], [6.77, 2.065, 2.686], [5.118, 1.709, 8.754], [2.535, 9.4, 6.431], [4.053, 1.264, 0.351], [7.296, 5.579, 5.865], [1.754, 7.615, 2.276], [5.3, 7.05, 2.445], [8.775, 2.747, 4.866], [9.097, 0.42, 3.8], [9.625, 6.509, 6.547]], "Zr": [[7.216, 1.225, 4.481], [7.71, 5.833, 2.444], [7.672, 2.317, 0.832], [10.548, 0.116, 0.053], [0.747, 6.093, 3.611]]}}, "run_times": ["melt and quench on the learned potential PET-MAD-S 1.6 (with VASP's single points, to correct its pressure), 6 runs (99 atoms): 6,443 to 7,162 s each on 4 vCPUs (AMD EPYC).", "r²SCAN+rVV10 relaxation in VASP, 6 runs (99 atoms): 318 to 1,533 s each on 16 vCPUs (AMD EPYC).", "r²SCAN response to a field in VASP, 4 runs (99 atoms): 1,031 to 1,986 s each on 16 vCPUs (AMD EPYC, Intel Xeon).", "r²SCAN+rVV10 force constants in VASP, 4 runs (99 atoms): 448 to 720 s each on 16 vCPUs (AMD EPYC).", "r²SCAN+rVV10 elastic constants in VASP, 6 runs (99 atoms): 790 to 2,136 s each on 16 vCPUs (AMD EPYC, Intel Xeon).", "HSE06 levels in VASP, 4 runs (99 atoms): 185 to 376 s each on 16 vCPUs (AMD EPYC).", "r²SCAN optical spectrum in VASP, 4 runs (99 atoms): 508 to 1,411 s each on 16 vCPUs (AMD EPYC)."]}